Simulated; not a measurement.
{"formula": "Fr2MnBr6", "space_group": "Fm-3m", "property": "band gap", "method": {"name": "HSE06, without phonons or spin–orbit coupling, but for the values that name the coupling", "program": "dft", "known_error": "In our tests on 44 magnetic insulators of 3d metals, HSE06 missed the measured gap, mostly an edge of absorption, by 0.7 eV on average, and was usually too wide."}, "notes": ["Whether the gap is direct is judged in the zone of the magnetic cell, which is twice as large as the crystal's primitive cell and folds its bands.", "HSE06 can hold up moments and open a false gap in a compound that is really a metal, as many with one d electron or a mixed valence are.", "That is with the moments along c, and is only an estimate, since a magnet's band edges may be other states in the two methods.", "The remaining notes are on the crystal's structure and ground state.", "Nearly all the compounds of Fr from which the hull is built are copies of like elements' compounds, so a missing competing phase is likelier than usual.", "r²SCAN+U+rVV10 can choose the wrong magnetic order, or give one to a crystal that really has none."], "values": {"band_gap_eV": 1.31, "gap_type": "indirect, but nearly direct", "least_direct_gap_eV": 1.33, "band_gap_with_spin_orbit_eV": 1.23, "sizes_of_the_largest_moments_within_atomic_spheres_μB": {"Mn": 3.58}}, "structure": {"cell": {"a": 10.704}, "sites": [["Fr", "8c", 0.25, 0.25, 0.25], ["Mn", "4a", 0, 0, 0], ["Br", "24e", 0.2326, 0, 0]], "relaxed_in": "r²SCAN+U+rVV10 (U = 1.7 eV on Mn)", "starting_structure": "a guess, made by putting other elements into another crystal's structure, with its cell estimated from like compounds, by learned potentials and a fit to DFT's volumes"}, "ground_state": {"method": "r²SCAN+U+rVV10", "program": "dft", "energy_above_hull_meV_per_atom": 34, "band_gap_eV": 0.58, "band_gap_with_spin_orbit_eV": 0.5, "magnetic_order": "antiferromagnetic"}, "notes_on_the_results": {"notes": ["The gap with spin–orbit coupling is HSE06's, less the 0.08 eV that the coupling takes from the gap in r²SCAN+U+rVV10 on this structure."]}, "run_times": {"this_property": ["HSE06 single point with band energies (18 atoms, 16 k-points, bands at 1 k-point, spin-polarised): 24 s on 32 vCPUs (Intel Xeon)."]}}